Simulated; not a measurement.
{"formula": "Ca2Cu2Ag", "space_group": "C2/c", "property": "relaxed structure and formation energy", "method": {"name": "r²SCAN", "program": "dft", "known_error": "On alloys and other crystals with few anions or none in our tests, it missed measured formation enthalpies by 0.05 eV per atom and volumes by 1.5% on average. Its competing phases and elements may have used any of our builds. Put on one zero, their energies agreed within 0.13 meV per atom in nine of ten, but about one magnetic run in fifty ended in another state."}, "notes": ["A learned potential took the relaxation's first steps, and DFT finished it. No distortion of lower symmetry was looked for, except any that an order of spins or orbitals brings, so the crystal may be unstable against one.", "The hull is built from a list of measured and predicted phases of these elements, in the same method. Most of those were relaxed by a learned potential and then loosely by DFT, which in a few left the potential's cell as it was.", "In our tests the cohesive energies of 22 transition metals missed by 0.4 eV per atom on average, and a compound carries its elements' errors in proportion.", "The states at the Fermi level are averaged over about 0.1 eV.", "The formation energy is relative to fcc Ca, fcc Cu and fcc Ag.", "Our list of phases has no other structure of this formula, so none was compared."], "structure": {"cell": {"a": 9.823, "b": 5.622, "c": 7.914, "beta": 104.15}, "sites": [["Ca", "8f", 0.1472, 0.1445, 0.1462], ["Cu", "8f", 0.1421, 0.3561, 0.5029], ["Ag", "4e", 0, 0.6437, 0.25]], "relaxed_in": "r²SCAN", "before_relaxation": {"source": "a calculated one from the Alexandria database", "space_group": "C2/c", "cell": {"a": 9.915, "b": 5.657, "c": 8.025, "beta": 104.06}, "sites": [["Ca", "8f", 0.1479, 0.1435, 0.1473], ["Cu", "8f", 0.1411, 0.3577, 0.5016], ["Ag", "4e", 0, 0.6474, 0.25]]}}, "values": {"formation_energy_eV_per_atom": -0.149, "energy_above_hull_meV_per_atom": 42, "cohesive_energy_eV_per_atom": 3.11, "band_gap_eV": 0.0, "states_at_fermi_level_per_eV_per_atom": 0.39, "unenhanced_sommerfeld_coefficient_mJ_per_K2_per_mol_of_atoms": 0.92, "density_g_per_cm3": 4.94, "volume_Å3_per_atom": 21.19, "magnetic_order": "none", "dimensions_of_bonding": 3, "is_polar": false, "nearest_neighbours_Å": {"Cu–Cu": 2.44, "Cu–Ag": 2.67, "Ca–Cu": 3.02}, "neighbours": {"Ca": "6 Cu at 3.02 to 3.08 Å, 4 Ag (1 at 3.34, 1 at 3.35 and 2 at 3.36 Å) and 5 Ca (2 at 3.61, 2 at 3.62 and 1 at 3.66 Å)", "Cu": "1 Cu at 2.44 Å, 2 Ag at 2.67 and 2.68 Å and 6 Ca at 3.02 to 3.08 Å", "Ag": "4 Cu (2 at 2.67 and 2 at 2.68 Å) and 8 Ca (2 at 3.34, 2 at 3.35 and 4 at 3.36 Å) [distorted icosahedron]"}, "lowest_mixture_of_other_formulas": [{"formula": "Ca5Ag3", "space_group": "I4/mcm", "share_of_atoms": 0.48, "formation_energy_eV_per_atom": -0.257, "structure_is_from": "the Materials Project"}, {"formula": "CaCu5", "space_group": "P6/mmm", "share_of_atoms": 0.48, "formation_energy_eV_per_atom": -0.115, "structure_is_from": "the Materials Project"}, {"formula": "CaAg", "space_group": "Cmcm", "share_of_atoms": 0.04, "formation_energy_eV_per_atom": -0.306, "structure_is_from": "the Materials Project"}], "energy_above_that_mixture_meV_per_atom": 42}, "notes_on_the_results": {"notes": ["No lower state came from starting with parallel spins."]}, "run_times": {"relaxation_and_ground_state": ["The learned potential PET-MAD, first guess at the structure, which DFT may not use (10 atoms): 14 s on 4 vCPUs (AMD EPYC).", "r²SCAN single point, 2 runs (10 atoms): 21 s (48 k-points, spin-polarised) and 21 s (192 k-points, light settings) on 4 vCPUs (AMD EPYC).", "r²SCAN single point, 3 runs (10 atoms): from 10 s (192 k-points, spin-polarised, light settings) to 15 s (405 k-points) on 16 vCPUs (AMD EPYC), summing to 39 s.", "r²SCAN relaxation, 2 runs (10 atoms): 16 s (196 k-points, 5 steps) and 22 s (405 k-points, 4 steps) on 16 vCPUs (AMD EPYC).", "r²SCAN single point with band energies (10 atoms, 200 k-points, bands at 297 k-points): 34 s on 16 vCPUs (AMD EPYC).", "Together these used 33 vCPU-minutes."]}}